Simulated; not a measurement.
{"subject": "Diffusion of one Rh adatom on Ni(100)", "series": ["Adatoms on Ni(100), in which the adatom changes", "Rh adatoms on metals' fcc (100) faces, in which the substrate's metal changes"], "substrate": "The cell has Ni₈₀ and one adatom, in 10.05 × 10.05 Å at 90°, and is 23.0 Å high. It was cut from the fcc crystal (a = 3.554 Å in RPBE), with close-packed rows along x, and its lowest 32 atoms are held. In RPBE the slab's moments of over 0.3 μB are all parallel. The clean slab was relaxed in each semilocal method, also from one random shake, which found nothing lower by over 0.02 eV. No other reconstruction was tried, whatever the real face does.", "method": {"RPBE": "Plane-wave PAW in the DFT code, with a cutoff of 420 eV (the middle of a smooth one), 3 × 3 k-points centred on Γ, Gaussian smearing of 0.15 eV extrapolated to zero, and a dipole correction. Spin is collinear, with a free moment. Each site and saddle is converged to 0.03 eV/Å on DFT's own forces, and each saddle's DFT curvature along its path is negative or nearly zero, unless a doubt says otherwise. Forces had an SCF tolerance of 1e-6 eV an atom, which is looser than the default. Each energy had the default, and the program's search for lower electronic states. In a magnetic slab that search keeps the order of the slab's moments.", "r²SCAN+rVV10": "Converged in the same way at its own lattice constant (-2.5%), with a cutoff of 510 eV. Its points began at RPBE's, and it had no search of its own for other sites or paths.", "search": "The learned potential PET-OMat-S v1.0.0, corrected to this case's 17 RPBE points, proposed the structures. From 5 unlike places it found 1 site and traced 1 path between sites, and 2 exchanges with one surface atom, of which DFT followed the lowest if it came within about 0.6 eV of the hops. Every energy here is DFT's, but which sites a saddle joins, and the stability of each point in other directions, rest on that corrected potential.", "left_out": "The energies have no zero-point or thermal part, and no spin–orbit coupling. The cell is neutral, and the surface has no defects but those named."}, "known_errors": ["Against 87 measured barriers on flat faces, mostly of metals, r²SCAN+rVV10's median error is 26% (0.08 eV), more often too high than too low, which misses our mark of 20%. Between cases that share an adatom or a substrate and differ by over 0.1 eV, it has the right order in 169 of 186 pairs, with a mean error of 47% of the mean difference. The measurements have errors too, and those of different laboratories sometimes differ severalfold. On the 67 that all three have, the median errors are 25% in r²SCAN+rVV10, 26% in PBEsol and 19% in RPBE.", "Against 26 measured adsorption energies of metal atoms, nearly all on metals, r²SCAN+rVV10's median error is 26% (0.53 eV; always guessing the measured median gives 15%), and it binds too strongly in 21. That misses our mark of 10%.", "A harder search from other starts, begun on another potential, was made for 24 random cases of this sort. It changed none of 31 barriers by over 0.03 eV, and 2 more had a value in only one of the searches. Rearranged structures are only met by chance, and it met one over 0.1 eV below the usual search's lowest in 1 of those cases. In one its lowest site was 1.6 eV (20%) higher.", "In 15 random cases on flat metals, two more layers with a finer k-mesh and more vacuum changed barriers by a mean of 0.01 eV (2% of their mean size) and at most 0.03 eV, and adsorption energies by a mean of 0.04 eV (1% or less of their mean size) and at most 0.14 eV. In 1 case the larger cell gave no barrier. In one more the two cells' lowest sites were unlike structures, 2.8 eV apart.", "In 11 random cases on flat metals, a wider cell changed barriers by a mean of 0.01 eV (3% of their mean size) and at most 0.07 eV, and adsorption energies by a mean of 0.04 eV (1% of their mean size) and at most 0.11 eV. In one more the two cells' lowest sites were unlike structures, 1.1 eV apart."], "meanings": "An adsorption energy is from the clean slab and the free atom, and is negative where the atom binds. A barrier for hopping is the highest saddle on the lowest route that was found from the adatom's lowest site to a copy of it, less that site's energy. A structure counts as rearranged, and not as a site, if an atom of the slab has left its place, or if the adatom lies over 2 Å below where it would touch the slab from above (by covalent radii). In an exchange the adatom takes a surface atom's place, and that atom becomes the adatom. Its barrier also counts from the lowest site.", "energies_eV": {"barrier for hopping, in the easiest direction": {"RPBE": 0.835, "r²SCAN+rVV10": 0.9}, "barrier for exchange with a surface atom": {"RPBE": 1.037, "r²SCAN+rVV10": 1.155}, "adsorption energy": {"RPBE": -4.238, "r²SCAN+rVV10": -5.002}}, "rates_per_second": {"about": "At 25, 100, 250 and 400 °C, for crossing one copy of that saddle from the site that its barrier counts from, by transition-state theory with no tunnelling or recrossing. Every method takes RPBE's prefactors, which treat the adatom alone, on a held slab, as a quantum harmonic oscillator. The prefactors haven't been checked against measurements, and an error of 0.1 eV in a barrier changes a rate 49-fold at 25 °C and 5.6-fold at 400 °C.", "hopping, in the easiest direction": {"prefactor": "3.0e12, 2.9e12, 2.9e12, 2.9e12 (from vibrations of 3.3, 3.3 and 5.0 THz at the site, and 3.6 and 5.3 THz across the saddle)", "RPBE": "2.3e-2, 1.6e1, 2.7e4, 1.6e6", "r²SCAN+rVV10": "1.8e-3, 2.1e0, 6.3e3, 5.4e5"}, "exchange with a surface atom": {"prefactor": "3.0e12, 2.9e12, 2.9e12, 2.9e12 (assumed to be that for hopping in the easiest direction, so these rates may be tenfold off or more)", "RPBE": "8.7e-6, 2.9e-2, 3.0e2, 5.1e4", "r²SCAN+rVV10": "8.8e-8, 7.4e-4, 2.2e1, 6.6e3"}}, "routes_in_RPBE": {"barrier for hopping, in the easiest direction": "Routes of this height span the whole plane. On the corrected potential one of them has 1 move, of 2.5 Å, and advances by (0.0, 2.5) Å.", "barrier for exchange with a surface atom": "On the corrected potential the Ni atom that is pushed out ends 3.7 Å from where the adatom was."}, "sites_and_saddles_in_RPBE": {"lowest site": {"place": "a fourfold hollow", "nearest_neighbours_A": "4 Ni at 2.42", "height_over_the_clean_slab's_outermost_atom_A": 1.65, "most_displaced_atom_of_the_slab": "Ni, by 0.08 Å", "adatom's_Bader_charge_e": -0.19, "adatom's_Hirshfeld_moment_muB_along_the_top_layer's": 1.15, "change_in_the_work_function_eV": -0.28, "atoms_around_the_adatom_A": "Rh 0.00 0.00 0.00; Ni -1.29 1.29 -1.59; Ni 1.30 1.29 -1.59; Ni -1.29 -1.30 -1.59; Ni 1.30 -1.30 -1.59; Ni 0.00 0.00 -3.33; Ni 0.00 2.51 -3.36; Ni -2.51 0.00 -3.36; Ni 2.51 0.00 -3.36; Ni 0.00 -2.51 -3.36"}, "saddle of the hop": {"energy_over_the_lowest_site_eV": 0.835, "place": "a bridge", "nearest_neighbours_A": "2 Ni at 2.29", "height_over_the_clean_slab's_outermost_atom_A": 1.78, "most_displaced_atom_of_the_slab": "Ni, by 0.14 Å", "adatom's_Bader_charge_e": -0.12, "adatom's_Hirshfeld_moment_muB_along_the_top_layer's": 1.28, "change_in_the_work_function_eV": -0.3, "adatom's_rough_share_of_the_motion_along_the_path": 0.92, "atoms_around_the_adatom_A": "Rh 0.00 0.00 0.00; Ni -1.39 0.00 -1.82; Ni 1.39 0.00 -1.82; Ni -1.25 2.48 -1.72; Ni 1.25 2.48 -1.72; Ni 1.25 -2.48 -1.72; Ni -1.25 -2.48 -1.73; Ni 0.00 1.26 -3.49; Ni 0.00 -1.26 -3.49"}, "saddle of the exchange": {"energy_over_the_lowest_site_eV": 1.037, "nearest_neighbours_A": "1 Ni at 2.32, 2 Ni at 2.34, 1 Ni at 2.66, 1 Ni at 2.75", "height_over_the_clean_slab's_outermost_atom_A": 1.09, "most_displaced_atom_of_the_slab": "Ni, by 1.59 Å, with its neighbours 2 Ni at 2.26, 1 Rh at 2.32, 1 Ni at 2.51 Å", "adatom's_Bader_charge_e": -0.19, "adatom's_Hirshfeld_moment_muB_along_the_top_layer's": 1.09, "change_in_the_work_function_eV": -0.04, "adatom's_rough_share_of_the_motion_along_the_path": 0.35, "atoms_around_the_adatom_A": "Rh 0.00 0.00 0.00; Ni -1.64 -1.64 -0.07; Ni 1.89 -0.86 -1.08; Ni -0.86 1.89 -1.08; Ni 1.73 1.73 -1.05; Ni 0.43 0.43 -2.68; Ni 0.49 -2.04 -2.76; Ni -2.04 0.49 -2.76; Ni -0.70 -3.42 -1.10; Ni -3.42 -0.70 -1.10; Ni -2.00 -2.00 -2.72; Ni 1.78 -3.33 -1.11; Ni -3.33 1.78 -1.11; Ni 2.98 0.48 -2.82; Ni 0.48 2.98 -2.82"}, "end of the exchange": {"nearest_neighbours_A": "1 Ni at 2.43, 2 Ni at 2.52, 3 Ni at 2.58, 1 Ni at 2.59, 2 Ni at 2.60", "height_over_the_clean_slab's_outermost_atom_A": 0.16, "most_displaced_atom_of_the_slab": "Ni, by 2.50 Å, with its neighbours 1 Ni at 2.36, 2 Ni at 2.41, 1 Rh at 2.43 Å", "place": "in the place of the atom that it pushed out", "adatom's_Bader_charge_e": -0.27, "adatom's_Hirshfeld_moment_muB_along_the_top_layer's": 0.84, "change_in_the_work_function_eV": -0.22, "atoms_around_the_adatom_A": "Rh 0.00 0.00 0.00; Ni -1.36 -1.36 1.48; Ni 2.52 -0.02 -0.16; Ni -0.02 2.52 -0.16; Ni -1.28 1.23 -1.87; Ni 1.23 -1.28 -1.87; Ni 1.24 1.24 -1.89; Ni -1.28 -1.28 -1.84; Ni -0.03 -2.60 -0.11; Ni -2.60 -0.03 -0.11; Ni 2.49 2.49 -0.17; Ni -2.54 2.48 -0.16; Ni 2.48 -2.54 -0.16; Ni -2.58 -2.58 -0.13; Ni -0.03 -0.03 -3.67"}}, "clean_surface": {"work_function_eV": {"RPBE": 4.72, "r²SCAN+rVV10": 5.06}, "top_layer's_d_band_centre_from_the_Fermi_level_eV": {"RPBE": {"Ni": -1.35}}, "largest_Hirshfeld_moment_of_an_atom_muB": {"RPBE": 0.75, "r²SCAN+rVV10": 0.79}}, "free_atom": {"moment_muB": {"RPBE": 3.0, "r²SCAN+rVV10": 3.0}}, "run_times": ["r²SCAN+rVV10 relaxation of a bulk metal in the DFT code (1 atoms): 9 s on 8 vCPUs (AMD EPYC).", "r²SCAN+rVV10 relaxation of a clean slab (80 atoms): 512 s on 16 vCPUs (AMD EPYC).", "RPBE relaxation of a bulk metal in the DFT code (1 atoms): 8 s on 8 vCPUs (AMD EPYC).", "RPBE relaxation of a clean slab, 2 runs (80 atoms): 27 to 224 s each on 16 vCPUs (AMD EPYC).", "search for sites and paths on the learned potential PET-OMat-S v1.0.0 (81 atoms): 61 s on 8 vCPUs (Intel Xeon).", "RPBE single points that steer the search in the DFT code, 4 runs (81 atoms): 15 to 17 s each on one H100.", "search for sites and paths on the learned potential PET-OMat-S v1.0.0, corrected to the DFT points so far, 3 runs (81 atoms): 93 to 111 s each on 8 vCPUs (AMD EPYC, Intel Xeon).", "RPBE points that settle a minimum, and its search for lower states, in the DFT code, 2 runs (81 atoms): 27 to 36 s each on one H100.", "RPBE points that settle a saddle, and its search for lower states, in the DFT code, 2 runs (81 atoms): 36 to 37 s each on one H100.", "RPBE single point of a clean slab, with the search for lower states, in the DFT code (80 atoms): 217 s on 16 vCPUs (AMD EPYC).", "RPBE states of a free atom in the DFT code (1 atoms): 13 s on 8 vCPUs (AMD EPYC).", "RPBE single points for the adatom's vibrations in the DFT code, 2 runs (81 atoms): 30 to 36 s each on one H100.", "r²SCAN+rVV10 single point of a clean slab, with the search for lower states, in the DFT code (80 atoms): 424 s on 16 vCPUs (AMD EPYC).", "r²SCAN+rVV10 states of a free atom in the DFT code (1 atoms): 51 s on 8 vCPUs (AMD EPYC).", "r²SCAN+rVV10 points that settle a minimum, and its search for lower states, in the DFT code (81 atoms): 48 s on one H100.", "r²SCAN+rVV10 points that settle a saddle, and its search for lower states, in the DFT code, 2 runs (81 atoms): 67 to 71 s each on one H100."]}